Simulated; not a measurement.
{"formula": "OsTe2Cl12", "space_group": "P-1", "property": "Bader charges", "method": {"name": "r²SCAN+rVV10, with Bader's analysis of the density", "program": "our DFT code", "known_error": "In our tests on over 100 crystals, our DFT code's and VASP's mean charges of an element differed by 0.01 e in the median, and by about 0.3 e at most, in perchlorates, where our DFT code's match a calculation with all the electrons."}, "notes": ["Sites are numbered by element in the order of the structure's list, and are given only where an element's atoms differ by 0.05 e or more.", "A Bader charge is not an oxidation state: in a salt it's usually smaller, and in an alloy it also counts how the atoms share the space.", "Our own script averages the atoms' charges, and gives any maximum of the density on a bond between two like atoms of a non-metal or metalloid to those atoms.", "The values leave out spin–orbit coupling.", "The remaining notes are on the crystal's structure and ground state.", "Without a U, the gap in r²SCAN+rVV10 of a compound with moments on an open d shell can be several times too narrow.", "The magnetic orders were compared without spin–orbit coupling, which is strong on Os, and can change which is lowest.", "r²SCAN+rVV10 can choose the wrong magnetic order, or give one to a crystal that really has none."], "caution": "The crystal's structure or ground state is in some doubt; see the notes after the results.", "values": {"mean_charges_e": {"Os": 1.54, "Te": 1.86, "Cl": -0.44}, "charges_of_unlike_sites_e": {"Cl1": -0.45, "Cl2": -0.41, "Cl3": -0.47, "Cl4": -0.45, "Cl5": -0.43, "Cl6": -0.42}, "mean_basin_volumes_Å3": {"Os": 13.6, "Te": 19.0, "Cl": 29.0}}, "structure": {"cell": {"a": 6.461, "b": 6.927, "c": 10.538, "alpha": 70.94, "beta": 76.24, "gamma": 64.45}, "sites": [["Os", "1a", 0, 0, 0], ["Te", "2i", 0.249, 0.2559, 0.2474], ["Cl", "2i", -0.0045, 0.0219, 0.2169], ["Cl", "2i", 0.0343, 0.6947, 0.5687], ["Cl", "2i", 0.0813, 0.3194, 0.9041], ["Cl", "2i", 0.3926, 0.7903, 0.9935], ["Cl", "2i", 0.4323, 0.436, 0.308], ["Cl", "2i", 0.4863, 0.9032, 0.3591]], "relaxed_in": "r²SCAN+rVV10", "starting_structure": "a calculated one from the Materials Project"}, "ground_state": {"method": "r²SCAN+rVV10", "program": "our DFT code", "energy_above_hull_meV_per_atom": 2, "magnetic_order": "antiferromagnetic", "kind_of_order_is_decided_in_this_method": false}, "notes_on_the_results": {"notes": ["The remaining notes are on the crystal's structure and ground state.", "Learned potentials relaxed some other structures of this formula and put them higher, and DFT didn't calculate them, so one may still be lower.", "The magnetic order is undecided, since the lowest states are too close to rank with confidence.", "The gap depends on the order: in r²SCAN+rVV10 and on the same k-points, another state, with a net moment of 2.0 μB per formula unit, has a gap that is 0.13 eV narrower.", "The ground state's band edges weren't searched for again with spin–orbit coupling, so its gap with that may be too wide."]}, "run_times": {"this_property": ["Our DFT code, r²SCAN+rVV10 single point with Bader charges (30 atoms, 60 k-points, spin-polarised): 4.1 min on 16 vCPUs (Intel Xeon)."]}}